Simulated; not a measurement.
{"formula": "Ni2MnAl", "space_group": "Fm-3m", "property": "thermal expansion", "method": {"name": "the quasi-harmonic approximation to first order (Grüneisen's relation), by finite displacements in r²SCAN", "program": "The DFT code for the forces and stresses, with our own scripts for the phonons and their sums", "known_error": "In our test of r²SCAN on 24 metals, mostly elements, the mean coefficient near 300 K was typically 10% from the measured one, and nine in ten were within 27%."}, "notes": ["The phonons are frozen waves at 2 special wavevectors, in supercells of up to 16 atoms, with the crystal pulled and pushed by up to 0.8%.", "The modes and the stiffness are kept as at 0 K, so above 300 K a real crystal's coefficient usually rises further than these do.", "The full quasi-harmonic approximation, which lets the crystal soften as it swells and here, as a simplification, takes each frequency as a straight line in the strain, is no surer than the first order.", "In our test, a finer set of wavevectors typically moved the Grüneisen parameter of a group of modes by under 0.1, but by up to 0.4, and its mean frequency by up to 6%.", "The listed modes are at the volume of 0 K, and their Grüneisen parameters are for pressure from all sides. A single mode's is less sure than a group's, above all at a low frequency.", "Left out are defects, melting and other changes of phase, and any anharmonicity beyond the modes' shift with strain.", "The spins are held in their order of 0 K at every temperature, so the change of volume as that order is lost, as in Invar, is left out too, as is their heat capacity.", "In our test the first-order coefficient in plain r²SCAN was 15% too low for Ti, and 11% for Cu.", "In our test of r²SCAN on magnetic metals, the mean coefficient was 1% too high for Fe, 18% too high for Co, 19% too low for Ni (against values from memory), and 2.4 times the measured one for Cr, which is near its Néel point.", "A mean coefficient is over the directions, and at one temperature unless a range is named. The bulk moduli are Reuss's bound. Those at 0 and 300 K are the static lattice's at those temperatures' volumes, so they have only the softening that comes from swelling. The modes are grouped by frequency, and their Grüneisen parameters are weighted by heat capacity. Those, the thermal pressures and any compliances are at the volume of 0 K with zero-point motion, and the mean coefficient is the thermal pressure over three times the modulus there.", "Wavevectors q are in the reciprocal axes of the conventional cell.", "The remaining notes are on the crystal's structure and ground state.", "r²SCAN can give a metal moments that are too large, or that the real one lacks, and can choose the wrong order."], "structure": {"cell": {"a": 5.766}, "sites": [["Ni", "8c", 0.25, 0.25, 0.25], ["Mn", "4a", 0, 0, 0], ["Al", "4b", 0.5, 0.5, 0.5]], "relaxed_in": "r²SCAN", "starting_structure": "a calculated one from the Materials Project"}, "values": {"mean_linear_expansion_at_300_K_1e-6_per_K": 9.9, "mean_linear_expansion_by_temperature_1e-6_per_K": {"100 K": 5.0, "200 K": 8.7, "300 K": 9.9, "400 K": 10.4, "500 K": 10.6, "700 K": 10.9, "1000 K": 11.1, "1300 K": 11.2}, "mean_linear_expansion_from_300_to_1000_K_1e-6_per_K": 10.8, "fully_quasi_harmonic_expansion_at_300_K_1e-6_per_K": 10.3, "electrons_part_of_expansion_1e-6_per_K": 0.1, "mean_gruneisen_parameter_at_300_K": 1.5, "mean_frequency_by_third_of_the_modes_cm-1": {"lowest": 138, "middle": 216, "highest": 306}, "gruneisen_parameter_by_third_of_the_modes": {"lowest": 1.2, "middle": 1.6, "highest": 1.8}, "part_of_mean_expansion_by_third_of_the_modes_1e-6_per_K": {"lowest": 2.9, "middle": 3.5, "highest": 3.5}, "thermal_pressure_at_300_K_MPa_per_K": 4.8, "zero_point_swelling_percent_of_volume": 0.54, "volume_at_300_K_Å3_per_atom": 12.11, "density_at_300_K_g_per_cm3": 6.83, "static_bulk_modulus_GPa": 164, "bulk_modulus_at_0_K_GPa": 160, "bulk_modulus_at_300_K_GPa": 157, "heat_capacity_at_constant_pressure_at_300_K_J_per_K_mol_atoms": 23.3, "specific_heat_at_300_K_J_per_g_K": 0.468, "electrons_part_of_heat_capacity_J_per_K_mol_atoms": 0.4, "calculated_wavevectors": [{"at": "q = (1/4, 1/4, 1/4)", "percent_of_zone": 25.0, "modes_as_cm-1_and_gruneisen_parameter": [[66, 0.9], [66, 0.9], [153, 1.7], [176, 1.39], [181, 1.67], [181, 1.67], [255, 1.64], [261, 1.74], [261, 1.74], [315, 1.74], [319, 1.74], [319, 1.74]]}, {"at": "q = (3/4, 1/4, 1/4)", "percent_of_zone": 75.0, "modes_as_cm-1_and_gruneisen_parameter": [[127, 1.2], [130, 1.2], [160, 1.3], [168, 1.5], [187, 1.37], [196, 1.52], [233, 1.63], [248, 1.67], [252, 1.75], [320, 1.74], [325, 1.76], [327, 1.83]]}]}, "ground_state": {"method": "r²SCAN", "program": "dft", "energy_above_hull_meV_per_atom": 0, "magnetic_order": "ferromagnetic"}, "notes_on_the_results": {"notes": ["The wavevectors were chosen by the learned potential PET-OMat, which gives 10.4 × 10⁻⁶/K for the mean coefficient at 300 K, on a structure that the potential relaxed and DFT didn't. In our tests such a set typically missed a denser one's mean coefficient by 1%, and one time in ten by 4%.", "No mode at these wavevectors has a negative Grüneisen parameter.", "In DFT the crystal has no imaginary mode at the wavevectors that were calculated for these numbers, near the volume that zero-point motion gives it. The electrons are smeared by 0.25 eV, which can hide an instability that comes from states near the Fermi level. The crystal is stable throughout the zone in the learned potential PET-OMat, on a structure that the potential relaxed and DFT didn't.", "A separate calculation of its harmonic spectrum, by frozen waves, found no imaginary mode at its own wavevectors."]}, "run_times": {"this_property": ["The learned potential PET-OMat, relaxation, and quasi-harmonic phonons in supercells (4-atom unit cell): 43 s on 4 vCPUs (AMD EPYC).", "r²SCAN single point, 6 runs (4 atoms, 14×14×14 k-mesh, spin-polarised): 13 to 16 s each on 4 vCPUs (AMD EPYC), summing to 90 s.", "r²SCAN single point, 12 runs (16 atoms, spin-polarised): from 29 s (128 k-points) to 47 s (160 k-points) on 16 vCPUs (AMD EPYC), summing to 7.2 min.", "Together these used 2.1 vCPU-hours."]}}